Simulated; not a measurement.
{"formula": "Sr3UO6", "space_group": "P2_1/c", "property": "electronic permittivity and Born charges", "method": {"name": "HSE06 perturbation theory, with the ions held, on the structure from r²SCAN", "program": "dft", "known_error": "In our tests of HSE06 on 19 crystals without moments, the electronic permittivity was typically 2% from the measured one, and at worst 35% too low, but no tested crystal had Pa or a heavier actinide."}, "notes": ["The indices and the reflectance, at normal incidence, hold well below the gap and above the vibrations, and the polarisability is by Clausius and Mossotti's relation. A single permittivity is a mean over directions, and the single index and the reflectance follow from the mean electronic permittivity. The principal indices are listed lowest first, and the birefringence is their spread.", "Tensors have x along a and y in the plane of a and b, and a Born tensor is that of the atom at its site's listed position, with a row for each direction of the field. An element's sites are numbered in the structure's order.", "The structure's stability wasn't tested in HSE06.", "The values leave out spin–orbit coupling.", "The remaining notes are on the crystal's structure and ground state.", "A real form can lie above another if it is made at high pressure or temperature. DFT can also misrank two forms, as r²SCAN puts rutile above anatase, and hcp Co above bcc.", "Where empty 5f levels set the gap, that in r²SCAN can be far narrower than a hybrid functional's, and we haven't tested it against measurement.", "With spin–orbit coupling a gap in r²SCAN is usually too narrow, so it needn't be nearer the real one than the gap without."], "caution": "The crystal's structure or ground state is in some doubt; see the notes after the results.", "structure": {"cell": {"a": 6.007, "b": 6.238, "c": 10.477, "beta": 124.59}, "sites": [["Sr", "2a", 0, 0, 0], ["Sr", "4e", 0.2288, 0.0508, 0.744], ["U", "2d", 0.5, 0, 0.5], ["O", "4e", 0.1671, 0.1768, 0.4487], ["O", "4e", 0.2505, 0.7264, 0.4243], ["O", "4e", 0.3935, 0.061, 0.2749]], "relaxed_in": "r²SCAN", "starting_structure": "a measured one from the Crystallography Open Database"}, "values": {"electronic_permittivity": 3.54, "refractive_index": 1.88, "principal_refractive_indices": [1.866, 1.883, 1.896], "birefringence": 0.031, "reflectance_below_the_gap": 0.094, "electronic_polarisability_Å3_per_formula_unit": 17.7, "electronic_permittivity_tensor": [[3.59, 0, 0.03], [0, 3.55, 0], [0.03, 0, 3.49]], "born_charges_e": [{"site": "Sr1", "mean": 2.84, "tensor": [[2.78, 0.23, -0.31], [-0.13, 2.96, 0.11], [0.26, 0.22, 2.78]]}, {"site": "Sr2", "mean": 2.48, "tensor": [[2.57, 0.1, 0.16], [0.21, 2.51, 0.04], [-0.06, 0.22, 2.36]]}, {"site": "U", "mean": 5.43, "tensor": [[5.61, 0.15, 0.23], [0.08, 5.29, -0.16], [0.04, -0.07, 5.4]]}, {"site": "O1", "mean": -2.19, "tensor": [[-2.92, 0.99, -0.36], [1.01, -2.15, 0.19], [-0.38, 0.15, -1.51]]}, {"site": "O2", "mean": -2.22, "tensor": [[-2.06, -0.92, -0.39], [-0.92, -3.01, -0.65], [-0.35, -0.63, -1.6]]}, {"site": "O3", "mean": -2.2, "tensor": [[-1.78, 0.05, 0.63], [0.07, -1.48, 0.44], [0.63, 0.38, -3.34]]}]}, "ground_state": {"method": "r²SCAN", "program": "dft", "energy_above_hull_meV_per_atom": 6, "magnetic_order": "none"}, "notes_on_the_results": {"notes": ["The remaining notes are on the crystal's structure and ground state.", "The crystal lies 6 meV per atom above another structure of this formula, one built by analogy with a form of Ca₃UO₆, in space group R-3."]}, "run_times": {"this_property": ["HSE06 single point (20 atoms, 18 k-points): 1.8 min on 16 vCPUs (Intel Xeon).", "HSE06 DFPT permittivity and Born charges with their ground state (20 atoms, 18 k-points): 7.5 min on 16 vCPUs (Intel Xeon).", "Together these used 2.5 vCPU-hours."]}}